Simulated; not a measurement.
{"formula": "Ti3GeO8", "space_group": "C222", "property": "point defect", "of": {"defect": "Ti on Ge's site"}, "method": {"name": "HSE06 supercell at one k-point, with the atoms held where r²SCAN left them after a search in PBEsol, and corrected for its size", "program": "VASP 6.6.1, with our DFT code for the band gap and the permittivities, and pydefect 0.10.1 for the correction", "known_error": "This sort of defect wasn't checked systematically, but donors' levels deeper than 0.1 eV were 0.3 eV from measured ones on average, and anion vacancies' 0.5 eV."}, "notes": ["Charges from +4 to −2 were calculated, in a supercell of 72 atoms whose images lie 9.6 Å apart. There, at one mean-value k-point, away from Γ, VASP relaxed 21 defect structures with PBEsol, and then, with r²SCAN, the best at each charge that the defect held. A relaxation stops, often at its first step in the second functional, once it is predicted to gain under 4 meV more in the first or 8 meV in the second, and that gain is counted. One that runs out of steps may have up to 50 meV left. The size correction (after Kumagai and Oba) uses a static permittivity of 21 to 34 by axis.", "VASP then ran HSE06 on four of the defect's structures and on the perfect cell, with the atoms held. Those are the states that were stable in r²SCAN or might become so, with any other spin that lay lowest in PBEsol but that neither of the two could hold, and the hybrid hasn't tested any other charge. The valence-band top is the perfect cell's highest level, moved by r²SCAN's step from its k-point to the true top, and the gap of 4.0 eV is HSE06's by our DFT code.", "Where Ti has a partly filled d or f shell, its levels are less sure, since its structures and spins come from semilocal functionals, and a hybrid too can misplace such a shell.", "An electron that might trap itself beside it wasn't sought. Only the nearest neighbours are listed, so longer bonds may be left out.", "In such a compound of Ti, HSE06's gap may be too wide as well as too narrow, and the levels' depths err with it.", "The remaining notes are on the crystal's structure and ground state.", "The gap in r²SCAN is typically 20 to 30% too narrow, by our tests."], "caution": "Some of these results are doubtful; see the notes after them.", "structure": {"cell": {"a": 5.296, "b": 9.565, "c": 5.297}, "sites": [["Ti", "2a", 0, 0, 0], ["Ti", "4k", 0.25, 0.25, 0.7498], ["Ge", "2c", 0.5, 0, 0.5], ["O", "4g", 0, 0.2047, 0], ["O", "4h", 0, 0.301, 0.5], ["O", "8l", 0.2472, 0.4593, 0.7456]], "relaxed_in": "r²SCAN", "starting_structure": "a calculated one from the Alexandria database"}, "values": {"host_band_gap_eV": 3.96, "stable_charges": null, "transition_levels": [{"charges": "+3/0", "above_valence_band_eV": null, "below_conduction_band_eV": null}]}, "ground_state": {"method": "r²SCAN", "program": "our DFT code", "energy_above_hull_meV_per_atom": 30, "magnetic_order": "none"}, "notes_on_the_results": {"notes": ["The study in r²SCAN has these doubts. The closed shell at a charge of +2 came out unstable beside a stable open one, from whose structure it wasn't started. So a lower form or spin of it may have been missed, and its energy and levels aren't settled. The hybrid ran only on its structures, so a level beside a charge of +2 isn't settled here either.", "As the Fermi level rises through the gap, the defect's charge seems to go from +3 to 0. (+3/0) isn't settled, and came out 0.63 eV above the valence-band top and 3.34 eV below the conduction-band bottom. It takes more than one electron at once (negative U), and there the charge +2 lies 0.00 eV higher and +1 lies 0.22 eV higher. No negative state was found to be stable in the gap.", "Counting from the valence-band top, the study from r²SCAN's energies, in the same gap, has (+3/0) at 0.48 eV. Not all of that study's levels are settled.", "At a charge of 0, it has 6 O at 1.93 to 2.01 Å, where Ge had 6 O at 1.89 Å. At a charge of +3, with one unpaired electron and 90% of the atoms' spin on two O, it has 6 O at 1.83 to 2.19 Å, where Ge had 6 O at 1.89 Å, and lies 0.5 Å off the site, and two O have formed a bond of 1.38 Å.", "At a charge of +3, HSE06 leaves a force of 1.8 eV/Å, net of any in the perfect cell, on an atom, so that state might gain up to some tenths of an eV by relaxing."]}, "run_times": {"this_property": ["Our DFT code, r²SCAN single point (12 atoms, 72 k-points): 13 s on 4 vCPUs (Intel Xeon Platinum 8259CL).", "Our DFT code, HSE06 single point with band energies (12 atoms, 90 k-points, bands at 4 k-points): 68 s on 16 vCPUs (AMD EPYC).", "Our DFT code, r²SCAN single point with band energies (12 atoms, 162 k-points, bands at 4 k-points): 10 s on 4 vCPUs (AMD EPYC 9R45).", "Our DFT code, r²SCAN DFPT Γ-point phonons, permittivity and Born charges with their ground state (12 atoms, 5×5×5 k-mesh, further k-points of its own for the field's response): 3.0 min on 4 vCPUs (Intel Xeon Platinum 8488C).", "pydefect, finite-size charge corrections, 28 runs: 2 to 3 s each on 4 vCPUs, summing to 65 s.", "Its runs, timed or not, include those on the perfect crystal, and the semilocal search for the defect's structures."]}}